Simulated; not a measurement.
{"formula": "Bi2WO6", "space_group": "Aea2", "property": "a calculation that gave no result", "of": {"calculation": "a search for hops in a learned potential", "settings": {"ion": "O", "by": "interstitial"}}, "method": {"name": "a search for hops in a learned potential, for the crystal as relaxed in r²SCAN", "program": "UPET 0.3.1, and the DFT code"}, "caution": "Some of these results are doubtful; see the notes after them.", "structure": {"cell": {"a": 5.496, "b": 16.562, "c": 5.518}, "sites": [["Bi", "8b", 0.0246, 0.1733, 0], ["W", "4a", 0, 0, 0.463], ["O", "8b", 0.0774, 0.1071, 0.3889], ["O", "8b", 0.2341, 0.2494, 0.7131], ["O", "8b", 0.2434, 0.4795, 0.1703]], "relaxed_in": "r²SCAN", "starting_structure": "a calculated one from the Materials Project"}, "ground_state": {"method": "r²SCAN", "program": "dft", "energy_above_hull_meV_per_atom": 0, "magnetic_order": "none"}, "notes_on_the_results": {"notes": ["No barrier is given for interstitial O, since the search in the learned potential failed to reach the saddle of a hop that may decide the barrier, and a second search, in PET-OMat, gave no sound path either. So DFT had no sound path to calculate. The search ran in the learned potential PET-MAD, in a supercell of 72 atoms that repeats every 7.8 Å, with the crystal's lattice held. The interstitial and its saddles were then relaxed again in a cell of 288 atoms (15.6 Å), whose energies are given. The potential has no notion of charge. The interstitial can rest in several forms. Form A is a pair of O atoms 1.47 Å apart that share one O1 site. Form B, which is 0.02 eV lower, is at (0.57, 0.11, 0.05), with 1 W at 2.09 Å and 1 O at 1.45 Å. Form C, which is 0.16 eV higher, is at (0.05, 0.65, 0.03), with 1 O at 1.45 Å. Form D, which is 0.13 eV higher, is at (0.04, 0.48, 0.30), with 1 W at 1.92 Å and 1 O at 1.47 Å. Energies are counted from the interstitial's lowest form. The interstitial's lowest hops are one from form A to form C, in which the interstitial only turns in place, 2 atoms moving by 0.79 and 0.78 Å, with its saddle at 0.19 eV; one from form A to form D, in which 3 atoms move together, by 2.30, 1.34 and 0.79 Å, at 0.91 eV; one from form A to form D, in which 3 atoms move together, by 2.12, 1.82 and 0.99 Å, at 1.27 eV in the smaller cell; one from form B to form D, of 2.63 Å along ⟨112⟩, at 1.27 eV in the smaller cell; one from form D to form C, in which 2 atoms move together, by 3.00 and 1.04 Å, at 1.28 eV. A saddle that is given only for the smaller cell couldn't be followed into the larger. Of 40 candidate hops, 6 were followed to a saddle. As the potential relaxes them, without DFT, the hops that it followed to a saddle cross the crystal in the ac plane at 1.27 eV, which is at best an upper limit. That figure doesn't count as a value. As the potential relaxes it, a form of the interstitial has equivalent places 0.7 Å apart, which the search counts as one. No saddle was sought for the step between them, so if the path needs that step, the barrier may be higher. Halfway along, and roughly relaxed by the potential in the smaller cell, one hop whose saddle wasn't reached lies at 0.38 eV. The search broke down there, so that is no result. Its band had its highest image at 5.03 eV when given up, which is no result either. The search was then repeated with PET-OMat as the potential. As the potential relaxes them, without DFT, the hops that it followed to a saddle cross the crystal in the ac plane at 1.02 eV, which fails a check and may be far off. That figure doesn't count as a value. Halfway along, and roughly relaxed by the potential in the smaller cell, one hop whose saddle wasn't reached lies at 0.50 eV. The search broke down there, so that is no result. Its band had its highest image at 0.94 eV when given up, which is no result either. Every barrier, place, length and energy here, but the perfect crystal's, comes from structures that the learned potential relaxed and DFT didn't. Fixed settings of the search for hops, unless a run says otherwise: BFGS relaxes the defect's forms to 0.015 eV/Å or for 150 steps, whichever comes first. A band starts with 5 to 9 images between its ends, and has springs of 1 eV/Å² and the improved tangent. FIRE moves it to 0.3 eV/Å or for 25 steps, and then, with its top image climbing and looser limits for the others, to 0.04 eV/Å or for 80 steps. A band that passes a resting place is split there. A top image that hasn't settled is then moved on its own, by BFGS. A hop is given up if its ends relax to other places, if over 0.12 eV/Å is left on its top image, or if an atom jumps over 2.2 Å between images. In a larger cell BFGS relaxes each form and saddle to 0.01 eV/Å or for 110 steps, with a saddle kept from moving along its band. Any band still running 120 minutes into the search is stopped, and so is any relaxation at 180 minutes. Within one search, any second potential only recalculates the energies, with no atom moved, and its figures aren't given here.", "In hindsight, the atoms don't move in step in the hop whose moves are 2.12, 1.82 and 0.99 Å, though they're said to move together. At the top of its path, at least one of them has under a third of the fastest one's pace, for the length of its move.", "The remaining notes are on the crystal's structure and ground state.", "Without spin–orbit coupling, a wide gap in r²SCAN of an oxide of Bi is typically within about 10% of the measured edge of absorption."]}, "run_times": {"this_calculation": ["The learned potential PET-MAD, relaxations and nudged elastic bands for an interstitial's hops (73 atoms, at least 6 paths, minima and saddles relaxed again with 289 atoms): 2.1 h on 16 vCPUs (AMD EPYC).", "The learned potential PET-OMat, relaxations and nudged elastic bands for an interstitial's hops (73 atoms, at least 18 paths, minima and saddles relaxed again with 289 atoms): 52 min on 16 vCPUs (Intel Xeon).", "Together these used 47 vCPU-hours."]}}